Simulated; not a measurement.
{"formula": "Cu3SbSe4", "space_group": "I-42m", "property": "the elastic constants, and the bulk, shear and Young's moduli", "method": {"name": "small strains, starting from the crystal as relaxed in LDA", "program": "our DFT code", "run_in": "LDA", "as_run": ["Our DFT code strained the relaxed crystal, in LDA."], "in_general": "The cell is strained slightly along each independent direction, its atoms are relaxed, and the elastic constants are read from the stresses, in the ground state's own method and magnetic order. The moduli are Hill's means for a dense polycrystal at 0 K. They say how a perfect crystal gives at first, and nothing of when it yields or breaks. Our DFT code, VASP or ABINIT gives the forces and stresses, and our own scripts fit the constants to them. Outside our DFT code they also relax the atoms, and they correct VASP's stress for its cutoff."}, "notes": ["Our DFT code strained the relaxed crystal, in LDA."], "structure": {"cell": {"a": 5.568, "c": 11.052}, "sites": [["Cu", "2a", 0, 0, 0], ["Cu", "4d", 0, 0.5, 0.25], ["Sb", "2b", 0, 0, 0.5], ["Se", "8i", 0.2298, 0.2298, 0.1356]], "relaxed_in": "LDA", "starting_structure": "a measured one from the Crystallography Open Database"}, "values": {"bulk_modulus_in_GPa": 77, "shear_modulus_in_GPa": 23, "Young's_modulus_in_GPa": 63}, "notes_on_the_results": {"notes": ["Elastic constants in GPa (atoms relaxed under strains of about 2%, x along a and y in the plane of a and b): C₁₁ = 97.5, C₁₂ = 67.3, C₁₃ = 66.6, C₃₃ = 94.7, C₄₄ = 32.5, C₆₆ = 29.3.", "A polycrystal, by Hill's mean: bulk modulus 76.7 GPa, shear modulus 23.2 GPa, Young's modulus 63.3 GPa, Poisson's ratio 0.36."]}, "run_times": {"this_calculation": ["Our DFT code, LDA relaxation in a fixed cell for the elastic constants, 4 runs (8 atoms, 12×12×12 k-mesh): from 2.4 min (6 steps) to 5.1 min (7 steps) on 16 vCPUs, summing to 15 min."]}}